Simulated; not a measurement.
{"title": "Co-reactant's ligand exchange, on β-Si₃N₄(0001) with 6.0 NH₂ and 6.0 NH per nm²: first Ta(NMe₂)₅ binds at N–H and loses NMe₂ as HNMe₂; and in this step NH₃ replaces the grafted group's NMe₂ with NH₂, releasing HNMe₂", "sort": "co-reactant's ligand exchange", "process": "Steps of this sort occur in a co-reactant's half-cycle of atomic layer deposition. These molecules and this surface are one of many combinations that were calculated for comparison, and need not be a working process.", "equation": "N–Ta(NMe₂)₄* + NH₃ → N–Ta(NH₂)(NMe₂)₃* + HNMe₂", "notation": "A star marks what is bound to the surface. The atoms before a grafted atom count the surface's hydrogens that its ligands have taken, and it may be bonded to more. NMe₂ is dimethylamido.", "surface": "β-Si₃N₄(0001) with 6.0 NH₂ and 6.0 NH per nm², carrying the product of N–H* + Ta(NMe₂)₅ → N–Ta(NMe₂)₄* + HNMe₂. Its Ta atom is bonded to one NH of the face's own", "molecules": ["Ta(NMe₂)₅, pentakis(dimethylamido)tantalum (PDMAT)", "NH₃, ammonia", "HNMe₂, dimethylamine"], "series": [{"series": "on several surfaces: first Ta(NMe₂)₅ binds at X–H and loses NMe₂ as HNMe₂; and in this step NH₃ replaces the grafted group's NMe₂ with NH₂, releasing HNMe₂", "what_changes": "the surface", "here": "β-Si₃N₄(0001) with 6.0 NH₂ and 6.0 NH per nm²"}, {"series": "on β-Si₃N₄(0001) with 6.0 NH₂ and 6.0 NH per nm²: first TaL₅ binds at N–H and loses L as HL; and in this step NH₃ replaces the grafted group's L with NH₂, releasing HL", "what_changes": "the ligand L", "here": "NMe₂"}, {"series": "on β-Si₃N₄(0001) with 6.0 NH₂ and 6.0 NH per nm²: first Ta(NMe₂)₅ binds at N–H and loses NMe₂ as HNMe₂; and in this step HY replaces the grafted group's NMe₂ with Y, releasing HNMe₂", "what_changes": "the molecule HY", "here": "NH₃"}, {"series": "on β-Si₃N₄(0001) with 6.0 NH₂ and 6.0 NH per nm²: first Ta(NMe₂)₅ binds at N–H and loses NMe₂ as HNMe₂; and in this step NH₃ replaces the grafted group's NMe₂ with NH₂, releasing HNMe₂, with or without a helper, whose own adsorption counts in energies from the gas", "what_changes": "the helping molecule", "here": "none"}, {"series": "on β-Si₃N₄(0001) with 6.0 NH₂ and 6.0 NH per nm²: NH₃ replaces one NMe₂ of grafted Ta(NMe₂)₅ after another", "what_changes": "the number of ligands already replaced", "here": 0}], "method": {"slab": "The slab was cut from the bulk crystal, with five atomic planes. Its lowest layers are held at the bulk's places, and their cut bonds are capped with H. Its top was annealed with the learned potential PET-MAD-S 1.6, and r²SCAN+rVV10 then chose among several forms. The cell has r²SCAN+rVV10's own lattice constants. The crystal's own narrow channels run straight through the slab, to its held back. For this record DFT relaxed all but the 60 held atoms of the slab's 195 (TaSi₄₅C₈H₆₈N₇₃), in a periodic cell of 13.16 by 13.16 Å at 120° (1.50 nm²) that is 27.5 Å high.", "dft": "Plane-wave PAW DFT in our DFT code, with a cutoff of 510 eV (around which the plane waves fade out), the Γ point alone, Gaussian smearing of 0.01 eV and a dipole correction. Each gas is one molecule in a box, at the same cutoff. Structures were converged on r²SCAN+rVV10's own forces, to 0.03 eV/Å unless a doubt says otherwise, by our optimiser, in which a learned potential only chooses the next point. Each energy is then a single point with a search for lower electronic states, magnetic ones included. The values in HSE06-D3(BJ), rev-vdW-DF2, RPBE and ωB97M-V are such single points on r²SCAN+rVV10's structures, and not those methods' own minima or saddles. RPBE has no dispersion term, so can put a state that dispersion binds, as it does a large adsorbed molecule, far too high.", "search": "Paths were searched with the potential PET-MAD (PET-MAD-S 1.6, learned from r²SCAN without spin), with D3(BJ) added. From 16 choices of reacting atoms it relaxed 206 poses with the bonds half made, tried to climb from 32 of them to saddles, and drove the bonds from 20 other starts, and found 33 paths, repeats included. The choices were of these sorts: at the grafted Ta, with the molecule's hydrogen going straight to the NMe₂; at the grafted Ta, with the molecule's proton passed on by an NH₂ bonded to one Si; at the grafted Ta, with the molecule's proton passed on by an NH bonded to two Si; at the grafted Ta, with the molecule's proton passed on by an NH bonded to one Si and one Ta. A second learned potential made 179 further searches for saddles and relaxed 200 poses of the adsorbed gas. 7 of the lowest paths were then tried in DFT. The record gives one that runs downhill from the gas if there is one, and otherwise the lowest, preferring those without side reactions. Each saddle has a negative curvature in DFT, and was followed down on both sides. A lower path, or another reaction altogether, may exist. Any barrier between the gas and the path's start wasn't searched for in DFT.", "zero_point_terms": "They are harmonic, from the vibrations of 19 atoms at and around the reacting bonds, with all the others held. Each is for r²SCAN+rVV10's own states, and needn't suit a method whose value is between others.", "warnings": "The optimiser's points go through the program's interface for dynamics, which can warn of a trajectory's energy whenever the search jumps to an unrelated structure. A real change of electronic state at a given structure shows against its single point, and is then listed as a doubt."}, "known_errors": ["This sort of step missed our check against measurements. Against 4 measured apparent activation energies, of silanes with silica's OH and of water with Al–CH₃, with zero-point terms added, r²SCAN+rVV10 was off by 0.27 eV on average (31% of their mean size), and too low in 2. On the same structures the error was 0.26 eV (30%) in HSE06-D3(BJ), 0.28 eV (33%) in rev-vdW-DF2, 0.48 eV (56%) in RPBE. Of 5 differences over 0.3 eV between those cases, r²SCAN+rVV10 had the right sign in 3, and was off by 0.45 eV (55%) on average. One reference was measured in supercritical CO₂, and one is our slope through two measured rates. No barrier of a metal precursor, or on a nitride, was checked. As a rough test of energies, one molecule's ligand exchanges in r²SCAN+rVV10 released this share of a whole cycle's measured heat, which includes the film's condensation: 72% for Al₂O₃.", "In 97 random steps of this kind, searched with one potential, a second search with twice the tries found a path more than 0.1 eV lower, or one with no barrier, in 16, where barriers averaged 0.9 eV. Three slower ones hadn't ended, and neither search can find a mechanism that wasn't among its routes.", "On our structures, mostly of non-metals, VASP's single points repeated 133 of r²SCAN+rVV10's barriers to 0.008 eV on average (1% of their mean size), and 159 reaction energies to 0.012 eV (1%). A finer k-mesh moved such values by under 0.01 eV on average (under 1%), and by 0.17 eV at most.", "Energies are electronic ones, extrapolated to no smearing, with no zero-point, thermal or entropy terms and no spin–orbit coupling. They hold for this slab and coverage, and the slab's size wasn't varied for this case."], "reacting_bonds": {"site_and_mechanism": "at the grafted Ta, with the molecule's hydrogen going straight to the NMe₂", "bonds_to_form": ["H197–N179", "Ta159–N196"], "bonds_to_break": ["N196–H197"], "bonds_free_to_break_or_stay": ["Ta159–N179"]}, "outcome": "One saddle was found on the path.", "values": [{"quantity": "barrier", "definition": "The energy of the saddle less that of the adsorbed complex. The path itself starts 0.06 eV above the latter, and no barrier between those two was calculated.", "eV": {"r²SCAN+rVV10": 0.85, "HSE06-D3(BJ)": 0.97, "rev-vdW-DF2": 0.91, "RPBE": 1.28, "ωB97M-V": 0.9}, "agreement": "The slab's 4 methods with dispersion span 0.12 eV, or 14% of r²SCAN+rVV10's value.", "zero_point_term_to_add_eV": {"r²SCAN+rVV10": -0.07}}, {"quantity": "saddle's energy from the gas", "definition": "The energy of the saddle less that of the reactants apart. It's negative where the saddle lies below the gas's level.", "eV": {"r²SCAN+rVV10": 0.5, "HSE06-D3(BJ)": 0.64, "rev-vdW-DF2": 0.62, "RPBE": 1.36, "ωB97M-V": 0.57}, "agreement": "The slab's 4 methods with dispersion agree on the sign, and span 0.14 eV, or 28% of r²SCAN+rVV10's value. RPBE, without dispersion, has the same sign as r²SCAN+rVV10.", "zero_point_term_to_add_eV": {"r²SCAN+rVV10": -0.01}}, {"quantity": "reverse barrier", "definition": "The energy of the saddle less that of the path's end.", "eV": {"r²SCAN+rVV10": 0.79, "HSE06-D3(BJ)": 0.84, "rev-vdW-DF2": 0.76, "RPBE": 0.97, "ωB97M-V": 0.93}, "agreement": "The slab's 4 methods with dispersion span 0.17 eV, or 22% of r²SCAN+rVV10's value.", "zero_point_term_to_add_eV": {"r²SCAN+rVV10": -0.12}}, {"quantity": "largest rise", "definition": "Each method's own largest rise from one state to a later one, between the reactants and the products, among the states that it calculated. In r²SCAN+rVV10 it's from the adsorbed complex to the saddle.", "eV": {"r²SCAN+rVV10": 0.85, "HSE06-D3(BJ)": 0.97, "rev-vdW-DF2": 0.91, "RPBE": 1.36, "ωB97M-V": 0.9}, "agreement": "The slab's 4 methods with dispersion span 0.12 eV, or 14% of r²SCAN+rVV10's value.", "zero_point_term_to_add_eV": {"r²SCAN+rVV10": -0.07}}, {"quantity": "adsorption energy", "definition": "The energy of the adsorbed complex less that of the reactants apart. It's negative where the gas binds, before it reacts. Only places near the reacting sites were searched.", "eV": {"r²SCAN+rVV10": -0.35, "HSE06-D3(BJ)": -0.33, "rev-vdW-DF2": -0.28, "RPBE": 0.08, "ωB97M-V": -0.33}, "agreement": "The slab's 4 methods with dispersion agree on the sign, and span 0.07 eV, or 20% of r²SCAN+rVV10's value. RPBE, without dispersion, has the opposite sign to r²SCAN+rVV10.", "zero_point_term_to_add_eV": {"r²SCAN+rVV10": 0.07}}, {"quantity": "reaction energy", "definition": "The energy of the products apart less that of the reactants apart. It's negative where the step releases energy. The surface after was relaxed from this path's end, and may not be in its lowest form.", "eV": {"r²SCAN+rVV10": -0.12, "HSE06-D3(BJ)": -0.17, "rev-vdW-DF2": -0.09, "RPBE": -0.48, "ωB97M-V": -0.14}, "agreement": "The slab's 4 methods with dispersion agree on the sign, and span 0.08 eV, or 67% of r²SCAN+rVV10's value. RPBE, without dispersion, has the same sign as r²SCAN+rVV10.", "zero_point_term_to_add_eV": {"r²SCAN+rVV10": 0.05}}, {"quantity": "reaction energy to the lowest product found", "definition": "The same equation's energy, to the lowest product of a separate search over sites and conformers, which a learned potential proposed and DFT relaxed. No path to that product was calculated. This case's series take this value. Its route or site, before it relaxed: at the grafted Ta, with the molecule's hydrogen going straight to the NMe₂. In it Ta159 is bonded to N143, N161, N196, N179 and N170; N196 is bonded to H199, H198 and Ta159.", "eV": {"r²SCAN+rVV10": -0.22, "HSE06-D3(BJ)": -0.23, "rev-vdW-DF2": -0.19, "RPBE": -0.63, "ωB97M-V": -0.21}, "agreement": "The slab's 4 methods with dispersion agree on the sign, and span 0.04 eV, or 18% of r²SCAN+rVV10's value. RPBE, without dispersion, has the same sign as r²SCAN+rVV10."}, {"quantity": "reaction energy before anything leaves", "definition": "The energy of the path's end less that of the reactants apart.", "eV": {"r²SCAN+rVV10": -0.29, "HSE06-D3(BJ)": -0.2, "rev-vdW-DF2": -0.13, "RPBE": 0.39, "ωB97M-V": -0.36}, "agreement": "The slab's 4 methods with dispersion agree on the sign, and span 0.23 eV, or 79% of r²SCAN+rVV10's value. RPBE, without dispersion, has the opposite sign to r²SCAN+rVV10.", "zero_point_term_to_add_eV": {"r²SCAN+rVV10": 0.11}}, {"quantity": "desorption energy of what leaves", "definition": "The energy of the products apart less that of the path's end. It includes the surface's relaxation afterwards, and no barrier to it was searched for.", "eV": {"r²SCAN+rVV10": 0.17, "HSE06-D3(BJ)": 0.03, "rev-vdW-DF2": 0.04, "RPBE": -0.87, "ωB97M-V": 0.22}, "agreement": "The slab's 4 methods with dispersion agree on the sign, and span 0.19 eV, or 112% of r²SCAN+rVV10's value. RPBE, without dispersion, has the opposite sign to r²SCAN+rVV10.", "zero_point_term_to_add_eV": {"r²SCAN+rVV10": -0.06}}], "rate_constants": {"about": "log₁₀ of rates in s⁻¹ over one saddle at one site, by harmonic transition-state theory. Each takes its method's energies, and r²SCAN+rVV10's quantum vibrations of the atoms that the zero-point terms cover, with those under 50 cm⁻¹ raised to that. The spread is that of the methods with dispersion. It isn't the whole error, since tunnelling, other paths, anharmonic motion and the other atoms' entropy are left out. None is given where a barrier is too low for the theory, or from a molecule that the method binds by under 3kT. They haven't been checked against measurements, and aren't rates of growth or etching.", "tables": [{"of": "From the gas over the saddle. It's for a free site and an ideal gas at 1 Torr, and holds while adsorbed molecules mostly desorb again. None is given where they would mostly fill the site.", "rates": [{"celsius": 100, "log10_per_second": {"r²SCAN+rVV10": -4.8, "HSE06-D3(BJ)": -6.6, "rev-vdW-DF2": -6.5, "RPBE": -16.4, "ωB97M-V": -5.7}, "spread_in_decades": 1.8}, {"celsius": 200, "log10_per_second": {"r²SCAN+rVV10": -3.5, "HSE06-D3(BJ)": -4.9, "rev-vdW-DF2": -4.8, "RPBE": -12.6, "ωB97M-V": -4.2}, "spread_in_decades": 1.4}, {"celsius": 300, "log10_per_second": {"r²SCAN+rVV10": -2.6, "HSE06-D3(BJ)": -3.7, "rev-vdW-DF2": -3.6, "RPBE": -10.1, "ωB97M-V": -3.2}, "spread_in_decades": 1.1}, {"celsius": 400, "log10_per_second": {"r²SCAN+rVV10": -1.9, "HSE06-D3(BJ)": -2.9, "rev-vdW-DF2": -2.8, "RPBE": -8.3, "ωB97M-V": -2.4}, "spread_in_decades": 1.0}]}, {"of": "From the adsorbed complex over the saddle. The molecule can desorb instead, so this doesn't rank gases by how readily they react.", "rates": [{"celsius": 100, "log10_per_second": {"r²SCAN+rVV10": 0.8, "HSE06-D3(BJ)": -0.8, "rev-vdW-DF2": 0.0, "RPBE": null, "ωB97M-V": 0.1}, "spread_in_decades": 1.6}, {"celsius": 200, "log10_per_second": {"r²SCAN+rVV10": 2.9, "HSE06-D3(BJ)": 1.7, "rev-vdW-DF2": 2.3, "RPBE": null, "ωB97M-V": 2.4}, "spread_in_decades": 1.2}, {"celsius": 300, "log10_per_second": {"r²SCAN+rVV10": 4.3, "HSE06-D3(BJ)": 3.3, "rev-vdW-DF2": 3.8, "RPBE": null, "ωB97M-V": 3.9}, "spread_in_decades": 1.0}, {"celsius": 400, "log10_per_second": {"r²SCAN+rVV10": 5.3, "HSE06-D3(BJ)": 4.4, "rev-vdW-DF2": 4.8, "RPBE": null, "ωB97M-V": 4.9}, "spread_in_decades": 0.9}]}, {"of": "Backwards from the path's end over the saddle. The molecule can desorb instead, so this doesn't rank gases by how readily they react.", "rates": [{"celsius": 100, "log10_per_second": {"r²SCAN+rVV10": 3.0, "HSE06-D3(BJ)": null, "rev-vdW-DF2": null, "RPBE": null, "ωB97M-V": 1.2}}, {"celsius": 200, "log10_per_second": {"r²SCAN+rVV10": null, "HSE06-D3(BJ)": null, "rev-vdW-DF2": null, "RPBE": null, "ωB97M-V": 3.5}}, {"celsius": 300, "log10_per_second": {"r²SCAN+rVV10": null, "HSE06-D3(BJ)": null, "rev-vdW-DF2": null, "RPBE": null, "ωB97M-V": 5.0}}]}]}, "states": {"about": "All of these are r²SCAN+rVV10's, unless a key names another method. An atom's number is its place in the cell, and a bonded neighbour is any atom within about 1.3 times the sum of the covalent radii, which at a saddle can be a mere contact. Energies count from the surface before the step, with any arriving gas far away. An imaginary wavenumber is from DFT's curvature along a direction that the optimiser's model gave, so its size is a lower limit. Stiff vibrations are the harmonic ones above 1300 cm⁻¹, of the atoms around the reacting bonds alone. A slab's gap and edges are those of the whole thin slab at its k-points, surface states and underside included, so they aren't the material's own. Where a molecule has no bound empty level, its LUMO is a state of its box. The dipole is the whole cell's, and is positive where its positive end is on top.", "in_order": [{"state": "the surface before the step", "is": "a minimum", "lengths_Å": {"Ta159–N179": 2.0}, "bonded_neighbours_Å": {"Ta159": "N143 1.99, N179 2.00, N170 2.01, N161 2.08, N188 2.10", "N179": "C178 1.44, C180 1.44, Ta159 2.00"}, "bader_charges_e": {"Ta159": 2.65, "N179": -1.21}, "gap_eV": {"r²SCAN+rVV10": 3.43, "HSE06-D3(BJ)": 4.13}, "band_edges_from_the_vacuum_eV": {"r²SCAN+rVV10": {"highest_filled": -4.37, "lowest_empty": -0.94}, "HSE06-D3(BJ)": {"highest_filled": -4.94, "lowest_empty": -0.81}}, "dipole_e_Å": 0.58}, {"state": "the arriving gas", "is": "a molecule of NH₃", "lengths_Å": {"N196–H197": 1.01}, "stiff_vibrations_per_cm": [1669, 1671, 3472, 3592, 3593], "bonded_neighbours_Å": {"N196": "H198 1.01, H197 1.01, H199 1.01", "H197": "N196 1.01"}, "bader_charges_e": {"N196": -1.05, "H197": 0.35}, "homo_lumo_gap_eV": {"r²SCAN+rVV10": 6.23, "HSE06-D3(BJ)": 6.76}}, {"state": "the adsorbed complex", "is": "a minimum off the path, the lowest that was found with the gas whole, which may lie at another site", "energy_eV": -0.35, "lengths_Å": {"N196–H197": 1.01, "H199–N133": 2.18, "H199–H136": 2.2}, "bonded_neighbours_Å": {"N133": "H139 1.02, H136 1.02, Si85 1.73", "H136": "N133 1.02", "N196": "H198 1.01, H197 1.01, H199 1.02", "H197": "N196 1.01", "H199": "N196 1.02"}, "bader_charges_e": {"N133": -1.57, "H136": 0.37, "N196": -1.11, "H197": 0.35, "H199": 0.39, "sum over the atoms from the gas": -0.02}, "gap_eV": {"r²SCAN+rVV10": 3.43, "HSE06-D3(BJ)": 4.16}, "dipole_e_Å": 0.54}, {"state": "the path's start", "is": "a minimum", "energy_eV": -0.28, "lengths_Å": {"H197–N179": 2.87, "Ta159–N196": 2.36, "N196–H197": 1.02, "Ta159–N179": 2.09}}, {"state": "the saddle", "is": "a saddle", "energy_eV": 0.5, "lengths_Å": {"H197–N179": 1.39, "Ta159–N196": 2.22, "N196–H197": 1.24, "Ta159–N179": 2.38}, "angles_deg": {"N196–H197–N179": 146, "Ta159–N179–H197": 69, "H197–N196–Ta159": 77, "N179–Ta159–N196": 66}, "imaginary_wavenumber_per_cm": 1217, "bonded_neighbours_Å": {"Ta159": "N170 2.00, N143 2.02, N161 2.07, N188 2.08, N196 2.22, N179 2.38", "N179": "C178 1.45, C180 1.46, Ta159 2.38", "N196": "H199 1.01, H198 1.02, H197 1.24, Ta159 2.22", "H197": "N196 1.24"}, "bader_charges_e": {"Ta159": 2.73, "N179": -1.19, "N196": -1.31, "H197": 0.49}, "gap_eV": {"r²SCAN+rVV10": 2.91, "HSE06-D3(BJ)": 3.85}, "dipole_e_Å": 0.42}, {"state": "the path's end", "is": "a minimum", "energy_eV": -0.29, "lengths_Å": {"H197–N179": 1.01, "Ta159–N196": 2.05, "N196–H197": 2.39, "Ta159–N179": 2.82}, "bonded_neighbours_Å": {"Ta159": "N143 1.99, N170 2.05, N196 2.05, N161 2.07, N188 2.09", "N179": "H197 1.01, C178 1.46, C180 1.46", "N196": "H199 1.01, H198 1.02, Ta159 2.05", "H197": "N179 1.01"}, "bader_charges_e": {"Ta159": 2.73, "N179": -1.07, "N196": -1.34, "H197": 0.38}, "gap_eV": {"r²SCAN+rVV10": 3.23, "HSE06-D3(BJ)": 4.12}, "dipole_e_Å": 0.73}, {"state": "the surface after the step", "is": "a minimum", "lengths_Å": {"Ta159–N196": 2.02}, "stiff_vibrations_per_cm": [1584, 3221, 3391, 3471], "bonded_neighbours_Å": {"Ta159": "N143 1.98, N161 2.02, N196 2.02, N188 2.04, N170 2.05", "N196": "H199 1.02, H198 1.02, Ta159 2.02"}, "bader_charges_e": {"Ta159": 2.7, "N196": -1.36}, "gap_eV": {"r²SCAN+rVV10": 3.44, "HSE06-D3(BJ)": 4.29}, "band_edges_from_the_vacuum_eV": {"r²SCAN+rVV10": {"highest_filled": -4.52, "lowest_empty": -1.08}, "HSE06-D3(BJ)": {"highest_filled": -5.11, "lowest_empty": -0.83}}, "dipole_e_Å": 0.52}, {"state": "the leaving gas", "is": "a molecule of C₂H₇N", "lengths_Å": {"H197–N179": 1.01}, "bonded_neighbours_Å": {"N179": "H197 1.01, C178 1.45, C180 1.45", "H197": "N179 1.01"}, "bader_charges_e": {"N179": -1.03, "H197": 0.34}, "homo_lumo_gap_eV": {"r²SCAN+rVV10": 5.15, "HSE06-D3(BJ)": 5.6}}]}, "structures": {"about": "Positions in Å of the reacting groups and the atoms that hold them, with the vacuum along +z. The slab is periodic in its plane, so two bonded atoms may be printed a cell apart. The minima and saddles are r²SCAN+rVV10's.", "the path's start": "N143 10.97 0.97 14.62; Ta159 10.74 1.42 16.70; N161 12.80 1.63 16.79; N170 10.66 -0.47 17.35; C178 9.85 2.83 19.45; N179 10.84 2.12 18.67; C180 11.94 1.84 19.57; H181 9.01 3.16 18.85; H182 10.29 3.72 19.93; H183 9.45 2.21 20.27; H184 11.57 1.35 20.48; H185 12.68 1.19 19.12; H186 12.45 2.76 19.91; N188 8.71 1.86 16.82; N196 10.91 3.67 15.96; H197 10.90 4.28 16.77; H198 11.79 3.85 15.48; H199 10.18 4.03 15.33", "the saddle": "N143 11.03 0.95 14.57; Ta159 10.83 1.46 16.52; N161 12.88 1.68 16.72; N170 10.75 -0.30 17.46; C178 9.89 3.21 19.31; N179 11.00 2.63 18.58; C180 12.03 2.29 19.55; H181 9.27 3.82 18.66; H182 10.25 3.87 20.12; H183 9.24 2.46 19.79; H184 11.61 1.76 20.41; H185 12.79 1.64 19.12; H186 12.54 3.18 19.96; N188 8.78 1.76 16.76; N196 10.99 3.66 16.29; H197 11.16 3.50 17.51; H198 11.80 3.95 15.75; H199 10.21 4.22 15.95", "the path's end": "N143 11.06 0.92 14.55; Ta159 10.83 1.56 16.42; N161 12.85 1.80 16.80; N170 10.75 -0.24 17.40; C178 9.93 3.27 19.71; N179 11.05 2.66 19.00; C180 12.04 2.14 19.95; H181 9.35 3.86 19.02; H182 10.26 3.92 20.53; H183 9.29 2.49 20.13; H184 11.54 1.46 20.65; H185 12.80 1.58 19.42; H186 12.51 2.94 20.54; N188 8.80 1.81 16.83; N196 10.87 3.58 16.11; H197 11.48 3.37 18.42; H198 11.69 3.93 15.63; H199 10.10 4.16 15.80"}, "run_times": ["search for the lowest product with the learned potential PET-MAD and D3(BJ), 2 runs (199 to 205 atoms): 1,005 to 1,511 s each on 16 vCPUs (AMD EPYC).", "first guesses at the step's saddles with the learned potential PET-MAD and D3(BJ), 2 runs (199 to 205 atoms): 1,126 to 1,530 s each on 16 vCPUs (AMD EPYC).", "relaxations with a learned potential, and not DFT, 3 runs (189 to 199 atoms): 62 to 80 s each on one shared H100.", "checks of the proposed structures with the learned potential PET-MAD and D3(BJ), 3 runs (199 to 205 atoms): 120 to 707 s each on 8 vCPUs (AMD EPYC).", "r²SCAN+rVV10 relaxation in our DFT code, with the learned potential PET-MAD choosing the steps, 16 runs (159 to 199 atoms): 33 to 147 s each on 16 vCPUs (AMD EPYC).", "r²SCAN+rVV10 single point in our DFT code, with a search for lower electronic states, 19 runs (159 to 199 atoms): 46 to 163 s each on 16 vCPUs (AMD EPYC, Intel Xeon).", "r²SCAN+rVV10 relaxation of a molecule in our DFT code, with the learned potential PET-MAD choosing the steps (46 atoms): 51 s on 16 vCPUs (AMD EPYC).", "r²SCAN+rVV10 single point of a molecule in our DFT code, with a search for lower electronic states (46 atoms): 48 s on 16 vCPUs (AMD EPYC).", "search for the step's paths with the learned potential PET-MAD and D3(BJ) (199 atoms): 14,263 s on 16 vCPUs (AMD EPYC).", "searches for saddles and their ends with a learned potential, and not DFT, 3 runs (199 atoms): 19 to 841 s each on one shared H100.", "turning groups about their bonds, with no energies: 5 s on 4 vCPUs (AMD EPYC).", "r²SCAN+rVV10 relaxation of a molecule in our DFT code, with the learned potential PET-MAD choosing the steps, 3 runs (4 to 10 atoms): 14 to 32 s each on 8 vCPUs (AMD EPYC).", "r²SCAN+rVV10 single point of a molecule in our DFT code, with a search for lower electronic states, 3 runs (4 to 10 atoms): 14 to 33 s each on 8 vCPUs (AMD EPYC).", "r²SCAN+rVV10 search for saddles and their ends in our DFT code, with the learned potential PET-MAD choosing the steps (199 atoms): 1,479 s on 16 vCPUs (AMD EPYC).", "rev-vdW-DF2 single point in our DFT code, with a search for lower electronic states, 2 runs (189 to 195 atoms): 71 to 78 s each on 16 vCPUs (AMD EPYC).", "RPBE single point in our DFT code, with a search for lower electronic states, 2 runs (189 to 195 atoms): 51 to 57 s each on 16 vCPUs (AMD EPYC).", "HSE06-D3(BJ) single point in our DFT code, with a search for lower electronic states, 2 runs (189 to 195 atoms): 12 to 21 s each on one H200.", "ωB97M-V single point in our DFT code, with a search for lower electronic states, 2 runs (189 to 195 atoms): 28 to 31 s each on one H200.", "rev-vdW-DF2 single point of a molecule in our DFT code, with a search for lower electronic states, 2 runs (4 to 10 atoms): 11 to 21 s each on 8 vCPUs (AMD EPYC, Intel Xeon).", "RPBE single point of a molecule in our DFT code, with a search for lower electronic states, 2 runs (4 to 10 atoms): 7 to 11 s each on 8 vCPUs (AMD EPYC, Intel Xeon).", "HSE06-D3(BJ) single point of a molecule in our DFT code, with a search for lower electronic states, 2 runs (4 to 10 atoms): 15 to 24 s each on 8 vCPUs (AMD EPYC).", "ωB97M-V single point of a molecule in our DFT code, with a search for lower electronic states, 2 runs (4 to 10 atoms): 38 to 57 s each on 8 vCPUs (AMD EPYC).", "rev-vdW-DF2 single points on 4 structures in our DFT code, with a search for lower electronic states (199 atoms): 311 s on 16 vCPUs (AMD EPYC).", "RPBE single points on 4 structures in our DFT code, with a search for lower electronic states (199 atoms): 182 s on 16 vCPUs (AMD EPYC).", "HSE06-D3(BJ) single points on 4 structures in our DFT code, with a search for lower electronic states (199 atoms): 56 s on one H200.", "ωB97M-V single points on 4 structures in our DFT code, with a search for lower electronic states (199 atoms): 101 s on one H200.", "r²SCAN+rVV10 force constants by finite differences in our DFT code, 5 runs (189 to 199 atoms): 586 to 1,542 s each on 16 vCPUs (AMD EPYC).", "r²SCAN+rVV10 force constants by finite differences in our DFT code, 2 runs (4 to 10 atoms): 47 to 202 s each on 8 vCPUs (AMD EPYC)."]}